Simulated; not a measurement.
{"material": "amorphous La₀.₉Si₀.₁O₁.₅₅ on GaN", "family": "amorphous insulators on GaN and silicon carbide", "design": {"channel": "GaN", "host": "La", "guest": "Si", "share": 0.1, "nitrogen": 0}, "what": "one cell of amorphous La₀.₉Si₀.₁O₁.₅₅", "formula": "La34O59Si4", "method": "Quenched from the melt with the learned potential PET-MAD, which also gave the vibrations, and relaxed with its cell in r²SCAN (our DFT code). The gap with vibrations is from one snapshot, so its difference from the gap at rest is noisy. A gap is at Γ. It passes over one filled level for every 20 anions, and up to as many empty ones that are spread over fewer than ten atoms. The optical permittivity is from r²SCAN in VASP.", "check_against_measurements": {"summary": "Barriers for holes were compared with 18 photoemission values from three groups, mostly of simple oxides on GaN. A change of insulator within one group's values was 0.63 eV off, against 1.03 eV for predicting no change, but among the metal oxides alone it was hardly better than predicting no change. Barriers for electrons failed the same check (1.6 eV off, no better than no change), and oxynitrides, the interface's own dipole and the other properties are unchecked.", "properties": {"barrier for holes": {"bar": "missed, with an error in a change of 0.63 eV, where 0.5 was allowed and predicting no change gives 1.03", "least_change_taken_as_resolved": "0.65 eV"}}, "failed": {"barrier for electrons": "an error in a change of 1.63 eV, against a bar of 0.50 and 1.60 for predicting no change"}}, "known_limit": "Against 12 measured cases on GaN and SiC, ten of this method's conduction edges were within about 0.8 eV, as often high as low. MgO's was about 3 eV too low, and that of an oxide of Al and Ti 1.5 eV too high. So a change in the barrier for electrons between insulators was no better than predicting none.", "caveats": ["By our own rule, a cell is partly crystallised if its cations' strongest Bragg peak is over half a perfect crystal's. Glassy ones have 0.15 to 0.4 of it, and some lie between.", "The hybrid's gaps of these glasses can miss those of real films by about 2 eV either way. Silica's is 9.9 eV against a measured 8.9 (Afanas'ev and Stesmans, 2000), and MgO's barriers on GaN are 2.3 eV for holes and 0.1 for electrons, against a measured 1.2 and 2.8 (Supardan and colleagues, 2019)."], "quench_ps": 13.8, "partly_crystallised": false, "density_g_cm3": 5.874, "optical_permittivity_zz": 4.004, "gap_ev": {"r2scan": 3.824, "hse06": 4.825, "dielectric_dependent_pbe0": 5.562, "dielectric_dependent_pbe0_with_vibrations": 5.571}, "cations": {"La": {"anions_around": 6.529, "median_bond_angstrom": 2.472}, "Si": {"anions_around": 4.0, "median_bond_angstrom": 1.638}}, "largest_force_left_ev_angstrom": 0.27, "structure_from_learned_potential": {"lattice_angstrom": [[11.773, 0.0, 0.0], [0.0, 11.773, 0.0], [0.0, 0.0, 11.773]], "sites_fractional": [["O", 0.2914, 0.0304, 0.618], ["La", 0.3418, 0.6154, 0.6298], ["O", 0.4284, 0.5145, 0.7949], ["O", 0.2761, 0.2638, 0.1601], ["La", 0.6596, 0.4251, 0.1974], ["La", 0.6795, 0.783, 0.4622], ["O", 0.1883, 0.9748, 0.3939], ["La", 0.3997, 0.6805, 0.9296], ["O", 0.7378, 0.3978, 0.3978], ["O", 0.9156, 0.1428, 0.847], ["La", 0.8496, 0.9709, 0.7903], ["O", 0.5755, 0.5821, 0.1307], ["O", 0.464, 0.3385, 0.9311], ["O", 0.7637, 0.685, 0.3096], ["O", 0.3968, 0.0559, 0.2405], ["La", 0.1262, 0.785, 0.3462], ["La", 0.3293, 0.9088, 0.1199], ["La", 0.1227, 0.5128, 0.8204], ["O", 0.3025, 0.7944, 0.2758], ["La", 0.8455, 0.1388, 0.0528], ["O", 0.8372, 0.0715, 0.6257], ["O", 0.0367, 0.6042, 0.3619], ["Si", 0.6273, 0.9802, 0.978], ["La", 0.8788, 0.9911, 0.3607], ["O", 0.5336, 0.2659, 0.1936], ["O", 0.512, 0.913, 0.6047], ["O", 0.8926, 0.8514, 0.1907], ["O", 0.1458, 0.548, 0.6205], ["O", 0.0018, 0.2764, 0.0453], ["La", 0.775, 0.6515, 0.7976], ["Si", 0.3681, 0.4207, 0.8769], ["O", 0.6993, 0.2798, 0.6507], ["La", 0.4081, 0.1847, 0.0479], ["O", 0.1102, 0.195, 0.6782], ["O", 0.4607, 0.7715, 0.0972], ["O", 0.6865, 0.9825, 0.4232], ["O", 0.9899, 0.372, 0.8128], ["O", 0.2872, 0.8477, 0.9367], ["O", 0.2785, 0.4936, 0.2844], ["La", 0.9364, 0.6438, 0.1608], ["La", 0.8803, 0.432, 0.9744], ["La", 0.1525, 0.439, 0.4506], ["La", 0.9023, 0.2962, 0.3259], ["O", 0.5351, 0.2172, 0.4615], ["O", 0.0542, 0.556, 0.022], ["O", 0.3778, 0.4268, 0.5467], ["La", 0.3942, 0.3251, 0.3292], ["O", 0.5245, 0.4727, 0.3467], ["La", 0.1019, 0.2013, 0.8824], ["La", 0.8586, 0.5514, 0.4333], ["O", 0.9861, 0.8624, 0.4759], ["O", 0.6942, 0.0775, 0.9028], ["O", 0.1018, 0.8304, 0.1202], ["O", 0.5179, 0.7843, 0.369], ["O", 0.8049, 0.6442, 0.0153], ["O", 0.7914, 0.1491, 0.2534], ["O", 0.9577, 0.9397, 0.9862], ["La", 0.0323, 0.7213, 0.6171], ["La", 0.3186, 0.2369, 0.6321], ["O", 0.6745, 0.8558, 0.9407], ["O", 0.665, 0.9961, 0.1116], ["O", 0.3001, 0.4939, 0.975], ["La", 0.4313, 0.6372, 0.264], ["O", 0.2697, 0.0984, 0.9294], ["O", 0.0881, 0.3338, 0.2909], ["Si", 0.9918, 0.9162, 0.1183], ["O", 0.4746, 0.793, 0.7856], ["La", 0.5894, 0.4018, 0.5257], ["La", 0.1648, 0.1419, 0.2916], ["O", 0.7402, 0.4651, 0.8252], ["Si", 0.5597, 0.8055, 0.6793], ["O", 0.995, 0.133, 0.4193], ["O", 0.2677, 0.349, 0.8117], ["O", 0.4868, 0.1561, 0.7305], ["La", 0.0968, 0.0239, 0.5726], ["O", 0.4908, 0.0033, 0.9718], ["La", 0.9129, 0.2649, 0.658], ["O", 0.7383, 0.3025, 0.0205], ["La", 0.5949, 0.0963, 0.2792], ["O", 0.5525, 0.6868, 0.6061], ["O", 0.2491, 0.2424, 0.4459], ["O", 0.8675, 0.4638, 0.1966], ["O", 0.2341, 0.6774, 0.7967], ["La", 0.1632, 0.4236, 0.1347], ["La", 0.1024, 0.8009, 0.9002], ["La", 0.6711, 0.7558, 0.1211], ["La", 0.6387, 0.2888, 0.8426], ["O", 0.2444, 0.7604, 0.5167], ["La", 0.377, 0.9855, 0.7955], ["O", 0.0124, 0.0358, 0.1837], ["O", 0.9633, 0.3881, 0.5015], ["O", 0.0413, 0.8954, 0.7328], ["O", 0.8364, 0.6567, 0.5946], ["La", 0.3689, 0.9088, 0.4477], ["O", 0.9731, 0.6653, 0.8015], ["La", 0.632, 0.0956, 0.5947], ["O", 0.6937, 0.8333, 0.6998]]}, "structure_after_r2scan": {"lattice_angstrom": [[12.828, 0.844, 0.338], [0.844, 12.126, -0.52], [0.338, -0.52, 10.585]], "sites_fractional": [["O", 0.331, 0.0163, 0.5958], ["La", 0.2784, 0.594, 0.5439], ["O", 0.4435, 0.4511, 0.8147], ["O", 0.2851, 0.2741, 0.1716], ["La", 0.6544, 0.3633, 0.2527], ["La", 0.6926, 0.8221, 0.4774], ["O", 0.2079, 0.9699, 0.3586], ["La", 0.3914, 0.6531, 0.8649], ["O", 0.7043, 0.3941, 0.466], ["O", 0.9193, 0.1763, 0.861], ["La", 0.9011, 0.0041, 0.7539], ["O", 0.6035, 0.5307, 0.1348], ["O", 0.4544, 0.3646, 0.0237], ["O", 0.7775, 0.7145, 0.3069], ["O", 0.4056, 0.0349, 0.2346], ["La", 0.152, 0.7978, 0.3081], ["La", 0.3579, 0.8987, 0.0808], ["La", 0.1096, 0.5346, 0.8341], ["O", 0.3224, 0.775, 0.2347], ["La", 0.8205, 0.1276, 0.05], ["O", 0.8228, 0.1305, 0.6239], ["O", 0.0313, 0.6565, 0.3344], ["Si", 0.6499, 0.9444, 0.9437], ["La", 0.8826, 0.0464, 0.4157], ["O", 0.5346, 0.2254, 0.214], ["O", 0.5113, 0.8268, 0.5935], ["O", 0.9713, 0.8962, 0.2352], ["O", 0.109, 0.5433, 0.6036], ["O", 0.0279, 0.3133, 0.0858], ["La", 0.8117, 0.6725, 0.8188], ["Si", 0.367, 0.4189, 0.9328], ["O", 0.6569, 0.3111, 0.7268], ["La", 0.4212, 0.1733, 0.0281], ["O", 0.1575, 0.2116, 0.6958], ["O", 0.4767, 0.7181, 0.0408], ["O", 0.6985, 0.0106, 0.457], ["O", 0.996, 0.3976, 0.8071], ["O", 0.3179, 0.8391, 0.8699], ["O", 0.277, 0.5176, 0.3132], ["La", 0.9283, 0.7042, 0.1744], ["La", 0.889, 0.4364, 0.0138], ["La", 0.1056, 0.3529, 0.5465], ["La", 0.942, 0.2887, 0.2953], ["O", 0.5092, 0.2294, 0.5245], ["O", 0.0387, 0.5542, 0.0485], ["O", 0.3215, 0.4042, 0.5676], ["La", 0.3807, 0.3166, 0.3527], ["O", 0.4968, 0.4499, 0.3676], ["La", 0.1001, 0.1914, 0.8989], ["La", 0.7998, 0.5418, 0.4431], ["O", 0.9636, 0.9226, 0.5507], ["O", 0.7054, 0.9971, 0.8222], ["O", 0.1403, 0.8916, 0.084], ["O", 0.5738, 0.8613, 0.3088], ["O", 0.8142, 0.6356, 0.0337], ["O", 0.7859, 0.1739, 0.2644], ["O", 0.9556, 0.9437, 0.9881], ["La", 0.007, 0.712, 0.5602], ["La", 0.3415, 0.232, 0.6591], ["O", 0.6847, 0.8097, 0.9331], ["O", 0.6914, 0.0021, 0.0753], ["O", 0.3082, 0.5351, 0.0125], ["La", 0.4188, 0.5885, 0.2168], ["O", 0.2885, 0.0713, 0.9728], ["O", 0.103, 0.3433, 0.3296], ["Si", 0.0198, 0.9573, 0.1161], ["O", 0.4568, 0.6237, 0.6481], ["La", 0.5462, 0.4206, 0.5799], ["La", 0.1936, 0.1412, 0.262], ["O", 0.7647, 0.4906, 0.8228], ["Si", 0.5049, 0.6953, 0.5424], ["O", 0.0193, 0.1587, 0.4499], ["O", 0.28, 0.3431, 0.8842], ["O", 0.4675, 0.1378, 0.783], ["La", 0.1439, 0.0439, 0.5665], ["O", 0.5211, 0.9691, 0.9572], ["La", 0.8486, 0.3194, 0.6918], ["O", 0.7412, 0.3097, 0.0309], ["La", 0.5959, 0.0576, 0.2798], ["O", 0.4225, 0.6984, 0.4317], ["O", 0.2557, 0.2036, 0.4478], ["O", 0.8364, 0.4463, 0.241], ["O", 0.2292, 0.6545, 0.7814], ["La", 0.1592, 0.4455, 0.176], ["La", 0.1337, 0.8346, 0.8547], ["La", 0.6459, 0.7148, 0.1333], ["La", 0.6201, 0.4187, 0.9257], ["O", 0.1742, 0.7713, 0.5194], ["La", 0.4111, 0.9611, 0.7691], ["O", 0.0098, 0.0902, 0.1635], ["O", 0.9211, 0.4003, 0.5163], ["O", 0.0914, 0.9998, 0.7736], ["O", 0.8209, 0.7063, 0.598], ["La", 0.391, 0.9017, 0.4021], ["O", 0.9905, 0.7131, 0.8], ["La", 0.6327, 0.1344, 0.6547], ["O", 0.623, 0.6381, 0.4984]]}, "run_times": ["r²SCAN and HSE06 on the channel's crystal in our DFT code (4 atoms): 11 s on 16 vCPUs (Intel Xeon).", "melt, quench and vibrations of the glass with PET-MAD, 6 runs (97 atoms): 786 to 857 s each on 4 vCPUs (Intel Xeon).", "r²SCAN relaxation of the glass in our DFT code, 6 runs (97 atoms): 129 to 767 s each on 16 vCPUs (AMD EPYC, Intel Xeon).", "levels of the glass in our DFT code, once with HSE06 and twice with dielectric-dependent PBE0, 6 runs (97 atoms): 252 to 488 s each on 16 vCPUs (AMD EPYC, Intel Xeon).", "melt and quench of the insulator on the channel with PET-MAD, 10 runs (274 atoms): 619 to 1,466 s each on 16 vCPUs (AMD EPYC, Intel Xeon).", "r²SCAN relaxation of the stack in our DFT code, 10 runs (364 atoms): 584 to 950 s each on 16 vCPUs (AMD EPYC, Intel Xeon)."]}